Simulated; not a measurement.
{"material": "ZrO2 with Sc on 6.25% of the cation sites and compensating vacancies on 1.56% of the O sites, as a (111) film at -2% biaxial strain", "series": ["Fluorite oxides with 2 Sc on cation sites and 1 anion vacancy, in a cell of 32 formula units, as a (111) film at -2% strain: the host changes", "ZrO2 with 2 X on cation sites and 1 anion vacancy, in a cell of 32 formula units, as a (111) film at -2% strain: the element X changes", "ZrO2 with 2 Sc on cation sites and 1 anion vacancy, in a cell of 32 formula units, as a (111) film: the strain changes", "ZrO2 with 2n Sc on cation sites and n anion vacancies, in a cell of 32 formula units, as a (111) film at -2% strain: the number n changes"], "method": "Plane-wave PAW DFT in our DFT code, with static nuclei, in a neutral periodic cell of 32 formula units, Zr30Sc2O63. Structures were searched with the learned potential PET-MAD, which also proposed the steps, and relaxed on r²SCAN+rVV10's forces at the k-point (¼, ¼, ¼). Values in r²SCAN, PBEsol and LDA are each relaxed again in that functional, on its own lattice, and HSE06's are single points on the r²SCAN+rVV10 structures. Energies, gaps and charges are taken on four k-points that include Γ, after a search for lower electronic states, which also tries spin in the main method, and in the others if the gap is narrow. A gap is between the last filled and the first empty level there, a defect's included. The smooth cutoff is centred at 570 eV, or 510 eV in HSE06. The film is a bulk cell with no surfaces, whose plane is held at this strain from the same composition's stress-free polar phase (positive is tensile). It can stretch and shear out of that plane. The polar phase's long axis is a, its polar and spacer layers alternate along b, and its polar axis is c. Space groups are those of the pure oxides. The starting state was tested for a plateau by relaxing its atoms further, towards 0.001 eV/Å, and then its cell if they moved, and any fall of over 0.5 meV per formula unit was kept. The reversed states and any minimum on a route weren't tested so. The cations are in one fixed quasi-random arrangement. Coordinations are Hoppe's effective ones, with their weighted bond lengths. The dopants' and vacancies' sites aren't searched again in the reversed state, so it can differ in energy. Uniform reversal is a climbing elastic band on which the rows of anions along c are held in step, as is the ions' net shift along a and b. The atoms are otherwise free. A barrier is its top over the starting state. That top wasn't tested for a second unstable direction, so a lower way may lie beside it. The polarisation is half the charge that a reversal moves along c, by Berry phases. Those phases, and the images' and the reversed state's energies, are at (¼, ¼, ¼). The steepest slope is the field along c at which the band's own path would run downhill throughout. Nothing is relaxed in a field, so it only estimates the intrinsic coercive field. Real films switch by nuclei and moving walls, at lower fields. The free path holds no atoms, and its barrier depends on the cell's size. It was searched with PET-MAD, on which its way between the saddles rests. The other methods have only the saddle that is highest in the main one.", "known_errors": ["The checks against measurements give mean differences, for r²SCAN+rVV10 unless another method is named. Our marks were set beforehand. A value's is in brackets, and changes between compositions or stresses have to be within 50% of their size, with 80% going the right way.", "The polarisation by the tetragonal route, against spontaneous ones inferred from Y-doped HfO2 films: 12% off on 3 values (mark 20%). This met our marks.", "That polarisation, against √3 times the remanent one of (111) HfO2 films with Ce, Y or Zr: 2.1 times as large on 5 values (mark 20%); the changes are 46% off; 2 of 2 go the right way. This missed our marks. A remanent value counts only the part of a film that is polar and switches.", "The steepest slope of a uniform reversal's energy against its polarisation, on the route where it's least, against the coercive fields along c of (111) HfO2 films with Ce, Y or Zr: 7.7 times as large on 5 values (mark 50%). This missed our marks. Films switch by nuclei and moving walls.", "Barriers have no measured values. Other dopants weren't checked, nor the effects of vacancies or strain.", "VASP's r²SCAN+rVV10 differs by 4% on 22 barriers (of 74 meV per formula unit on average).", "In undoped crystals, on 24 barriers (of 106 meV per formula unit on average), the differences from the RPA are 5% for r²SCAN+rVV10, 7% for r²SCAN, 5% for PBEsol, 9% for LDA and 12% for HSE06.", "The free path is searched twice, the second time harder, and the lower sound one is kept. ", "Our DFT code warns that the Berry phases' mesh is coarse, but 2×2×4 k-points changed 15 polarisations by 0.3% at most.", "Another quasi-random arrangement of the dopants changed 48 uniform barriers by 11% on average, and 37 meV per formula unit at most."], "doubts": ["Some of these results are doubtful; see the notes after them."], "starting_state": {"r²SCAN+rVV10": {"a_b_c_A": [5.212, 5.021, 5.07], "angles_deg": [88.4, 88.5, 88.7], "volume_per_cation_site_A3": 33.14, "by_element": {"Sc": {"coordination": 6.3, "bond_A": 2.126, "bader_charge_e": 2.11}, "Zr": {"coordination": 6.7, "bond_A": 2.129, "bader_charge_e": 2.68}, "O": {"coordination": 3.4, "bond_A": 2.128, "bader_charge_e": -1.34}}, "mean_anion_shifts_from_fluorite_A": {"tetragonal_along_a": 0.337, "polar_along_c": 0.285, "antipolar_along_c": 0.278}, "mean_stress_in_the_plane_GPa": -7.9}, "gap_eV": {"r²SCAN+rVV10": 3.76, "HSE06": 4.89}}, "uniform_reversal": {"by the tetragonal structure": {"motion": "The threefold oxygens go back through their fluorite sites, and the same layers end polar.", "barrier_meV_per_formula_unit": {"r²SCAN+rVV10": 23.5, "HSE06": 21.2}, "polarisation_uC_per_cm2": {"r²SCAN+rVV10": 52.7, "r²SCAN": 51.0, "PBEsol": 53.2, "LDA": 54.4}, "steepest_slope_as_a_field_there_and_back_MV_per_cm": {"r²SCAN+rVV10": [7.4, 7.4], "r²SCAN": [7.1, 6.4], "PBEsol": [7.4, 7.2], "LDA": [8.5, 10.2]}, "reversed_state's_energy_meV_per_formula_unit": {"r²SCAN+rVV10": 0.8, "r²SCAN": 0.7, "PBEsol": 0.7, "LDA": 0.2}, "r²SCAN+rVV10": {"tetragonal_minimum": "yes", "note": "A structure on the way lies below both polar states, so they're only metastable against it.", "polarisation_normal_to_the_film_uC_per_cm2": 31.4, "anions'_mean_travel_against_the_cations_A": 0.56, "effective_charge_of_an_anion_over_that_travel_e": -1.98, "images": {"charge_switched_uC_per_cm2": [0.0, 7.1, 14.8, 23.9, 32.4, 42.5, 53.8, 62.8, 73.5, 83.1, 91.1, 98.4, 105.4], "energy_meV_per_formula_unit": [0.0, 5.6, 17.1, 23.6, 18.0, 3.1, -6.1, 0.4, 13.0, 18.7, 14.2, 5.4, 0.8], "largest_force_left_eV_per_A": 0.06}}, "top": {"r²SCAN+rVV10": {"a_b_c_A": [5.208, 5.047, 5.082], "angles_deg": [88.0, 88.4, 88.4], "volume_per_cation_site_A3": 33.35, "by_element": {"Sc": {"coordination": 6.0, "bond_A": 2.122, "bader_charge_e": 2.12}, "Zr": {"coordination": 6.4, "bond_A": 2.127, "bader_charge_e": 2.69}, "O": {"coordination": 3.3, "bond_A": 2.127, "bader_charge_e": -1.35}}, "mean_anion_shifts_from_fluorite_A": {"tetragonal_along_a": 0.288, "polar_along_c": 0.15, "antipolar_along_c": 0.12}, "mean_stress_in_the_plane_GPa": -6.2}, "gap_eV": {"r²SCAN+rVV10": 4.15, "HSE06": 5.26}}}, "with the layers changing roles": {"motion": "The spacer layers turn polar as the polar ones turn into spacers. Halfway is the Pbcn structure, or the tetragonal one where the antipolar shift vanishes.", "barrier_meV_per_formula_unit": {"r²SCAN+rVV10": 37.7, "r²SCAN": 35.9, "HSE06": 34.1}, "polarisation_uC_per_cm2": {"r²SCAN+rVV10": 54.6, "r²SCAN": 52.6, "PBEsol": 54.9, "LDA": 56.7}, "steepest_slope_as_a_field_there_and_back_MV_per_cm": {"r²SCAN+rVV10": [9.5, 6.9], "r²SCAN": [8.0, 5.7], "PBEsol": [9.1, 6.6], "LDA": [12.3, 9.4]}, "reversed_state's_energy_meV_per_formula_unit": {"r²SCAN+rVV10": 17.4, "r²SCAN": 17.9, "PBEsol": 18.8, "LDA": 20.0}, "antipolar_shift_near_halfway_A": {"r²SCAN+rVV10": -0.01, "r²SCAN": -0.01, "PBEsol": -0.01, "LDA": 0.0}, "r²SCAN+rVV10": {"note": "A structure on the way lies below both polar states, so they're only metastable against it.", "polarisation_normal_to_the_film_uC_per_cm2": 32.5, "anions'_mean_travel_against_the_cations_A": 0.58, "effective_charge_of_an_anion_over_that_travel_e": -1.98, "images": {"charge_switched_uC_per_cm2": [0.0, 10.1, 21.0, 31.1, 40.0, 46.8, 52.1, 58.2, 65.5, 75.0, 85.9, 98.1, 109.1], "energy_meV_per_formula_unit": [0.0, 9.8, 22.1, 18.9, 7.0, -1.3, -3.8, -1.0, 10.5, 28.5, 37.8, 27.5, 17.4], "largest_force_left_eV_per_A": 0.04}}, "top": {"r²SCAN+rVV10": {"a_b_c_A": [5.209, 5.057, 5.066], "angles_deg": [88.1, 88.6, 88.3], "volume_per_cation_site_A3": 33.32, "by_element": {"Sc": {"coordination": 6.0, "bond_A": 2.118, "bader_charge_e": 2.12}, "Zr": {"coordination": 6.4, "bond_A": 2.124, "bader_charge_e": 2.69}, "O": {"coordination": 3.3, "bond_A": 2.126, "bader_charge_e": -1.35}}, "mean_anion_shifts_from_fluorite_A": {"tetragonal_along_a": 0.295, "polar_along_c": -0.165, "antipolar_along_c": 0.139}, "mean_stress_in_the_plane_GPa": -7.2}, "gap_eV": {"r²SCAN+rVV10": 4.13, "HSE06": 5.24}}}, "across the cation planes": {"motion": "The threefold oxygens go on through a plane of cations, by the Pbcm structure. That moves charge the opposite way to the other two routes.", "barrier_meV_per_formula_unit": {"r²SCAN+rVV10": 120.3, "r²SCAN": 131.7, "PBEsol": 123.9, "LDA": 120.6, "HSE06": 151.3}, "polarisation_uC_per_cm2": {"r²SCAN+rVV10": 65.4, "r²SCAN": 66.6, "PBEsol": 65.4, "LDA": 66.4}, "steepest_slope_as_a_field_there_and_back_MV_per_cm": {"r²SCAN+rVV10": [13.8, 13.1], "r²SCAN": [14.6, 14.1], "PBEsol": [14.3, 13.8], "LDA": [15.1, 14.8]}, "reversed_state's_energy_meV_per_formula_unit": {"r²SCAN+rVV10": 6.4, "r²SCAN": 6.2, "PBEsol": 6.5, "LDA": 6.5}, "r²SCAN+rVV10": {"polarisation_normal_to_the_film_uC_per_cm2": 39.0, "anions'_mean_travel_against_the_cations_A": 0.686, "effective_charge_of_an_anion_over_that_travel_e": -2.0, "images": {"charge_switched_uC_per_cm2": [0.0, 7.8, 18.1, 31.4, 47.7, 66.0, 84.1, 100.4, 113.5, 123.2, 130.9], "energy_meV_per_formula_unit": [0.0, 6.8, 30.5, 68.2, 104.3, 120.5, 102.7, 63.9, 29.8, 11.5, 6.4], "largest_force_left_eV_per_A": 0.08}}, "top": {"r²SCAN+rVV10": {"a_b_c_A": [5.235, 4.99, 4.993], "angles_deg": [89.6, 89.1, 88.8], "volume_per_cation_site_A3": 32.59, "by_element": {"Sc": {"coordination": 5.4, "bond_A": 2.077, "bader_charge_e": 2.09}, "Zr": {"coordination": 6.1, "bond_A": 2.116, "bader_charge_e": 2.67}, "O": {"coordination": 3.1, "bond_A": 2.102, "bader_charge_e": -1.34}}, "mean_anion_shifts_from_fluorite_A": {"tetragonal_along_a": 0.36, "polar_along_c": 0.621, "antipolar_along_c": 0.621}, "mean_stress_in_the_plane_GPa": -5.8}, "gap_eV": {"r²SCAN+rVV10": 3.56, "HSE06": 4.68}}}}, "easiest_uniform_route": {"r²SCAN+rVV10": "by the tetragonal structure", "LDA": "by the tetragonal structure", "HSE06": "by the tetragonal structure"}, "lowest_free_path_found": {"search": "PET-MAD relaxed 14 paths, towards 3 reversed states. The one that was kept, by its r²SCAN+rVV10 top, began as the route by the tetragonal structure, taken as a moving front. It has 2 high summits in PET-MAD, of which r²SCAN+rVV10 refined 1.", "barrier_meV_per_formula_unit": {"r²SCAN+rVV10": 17.3, "r²SCAN": 17.2, "PBEsol": 16.3, "LDA": 12.3, "HSE06": 15.8}, "note": "Its rows of oxygen are in step at its top, as at a saddle of uniform reversal, though a single atom can lead the motion there. That top is lower than the bands above found.", "r²SCAN+rVV10": {"barrier_eV_per_cell": 0.55, "rows_of_oxygen_at_the_top": {"under a fifth of the way": 1, "on their way": 7, "over four fifths of the way": 0}}, "top": {"r²SCAN+rVV10": {"a_b_c_A": [5.193, 5.054, 5.091], "angles_deg": [87.8, 88.5, 88.5], "volume_per_cation_site_A3": 33.36, "by_element": {"Sc": {"coordination": 6.2, "bond_A": 2.133, "bader_charge_e": 2.12}, "Zr": {"coordination": 6.5, "bond_A": 2.13, "bader_charge_e": 2.69}, "O": {"coordination": 3.3, "bond_A": 2.131, "bader_charge_e": -1.35}}, "mean_anion_shifts_from_fluorite_A": {"tetragonal_along_a": 0.288, "polar_along_c": 0.164, "antipolar_along_c": 0.13}, "mean_stress_in_the_plane_GPa": -5.7}, "gap_eV": {"r²SCAN+rVV10": 4.18, "HSE06": 5.3}}}, "changes": {"from": "ZrO2 with Sc on 6.25% of the cation sites and compensating vacancies on 1.56% of the O sites, as a (111) film at 0% biaxial strain", "the barrier to uniform reversal by the tetragonal structure, in meV per formula unit": {"r²SCAN+rVV10": -6.8, "HSE06": -9.7, "methods_agree_on_the_sign": "yes"}, "the barrier to uniform reversal with the layers changing roles, in meV per formula unit": {"r²SCAN+rVV10": 1.9, "r²SCAN": 0.8, "HSE06": -0.4, "methods_agree_on_the_sign": "too close to tell"}, "the barrier to uniform reversal across the cation planes, in meV per formula unit": {"r²SCAN+rVV10": -14.8, "r²SCAN": -13.1, "PBEsol": -13.3, "LDA": -17.1, "HSE06": -12.5, "methods_agree_on_the_sign": "yes"}, "the barrier on the lowest free path found, in meV per formula unit": {"r²SCAN+rVV10": -10.9, "r²SCAN": -11.6, "PBEsol": -11.8, "LDA": -11.2, "HSE06": -13.3, "methods_agree_on_the_sign": "yes"}, "the polarisation that reverses by the tetragonal structure, in μC/cm²": {"r²SCAN+rVV10": 3.1, "r²SCAN": 3.2, "PBEsol": 2.9, "LDA": 2.5, "methods_agree_on_the_sign": "yes"}, "the polarisation that reverses across the cation planes, in μC/cm²": {"r²SCAN+rVV10": -0.9, "r²SCAN": -1.0, "PBEsol": -0.8, "LDA": 0.0, "methods_agree_on_the_sign": "too close to tell"}}, "r²SCAN+rVV10_structure_at_the_top_by_the_tetragonal_structure": {"cell_A": [[10.414, 0.175, 0.178], [0.103, 10.092, 0.178], [0.103, 0.175, 10.161]], "fractional_positions": {"Sc": "0.0120 0.0012 0.0091; 0.2322 0.5208 0.2736", "Zr": "0.0088 0.0054 0.5065; 0.9900 0.2425 0.2512; 0.9906 0.2462 0.7579; 0.0145 0.5012 0.0108; 0.0044 0.5013 0.5082; 0.9890 0.7441 0.2528; 0.9923 0.7490 0.7605; 0.2425 0.0085 0.2581; 0.2416 0.0080 0.7563; 0.2463 0.2380 0.9984; 0.2594 0.2496 0.5066; 0.2418 0.5105 0.7557; 0.2557 0.7464 0.0110; 0.2587 0.7507 0.5103; 0.5054 0.0027 0.0125; 0.5047 0.9950 0.5122; 0.5044 0.2390 0.2683; 0.4917 0.2466 0.7601; 0.5112 0.5079 0.0023; 0.5025 0.5012 0.5045; 0.4864 0.7392 0.2533; 0.4897 0.7453 0.7552; 0.7464 0.0026 0.2611; 0.7446 0.0093 0.7648; 0.7612 0.2451 0.0100; 0.7612 0.2467 0.5118; 0.7409 0.5084 0.2614; 0.7442 0.5108 0.7570; 0.7636 0.7462 0.0072; 0.7631 0.7516 0.5151", "O": "0.1391 0.1279 0.1332; 0.1085 0.1414 0.3846; 0.1416 0.1388 0.6340; 0.1114 0.1387 0.8846; 0.1146 0.3777 0.1531; 0.1601 0.3970 0.4157; 0.0848 0.3972 0.6644; 0.1655 0.3940 0.9041; 0.1351 0.6339 0.1362; 0.1044 0.6408 0.3892; 0.1416 0.6400 0.6374; 0.1093 0.6361 0.8885; 0.0883 0.8883 0.1617; 0.1681 0.9000 0.4119; 0.0897 0.8945 0.6593; 0.1666 0.8907 0.9053; 0.3879 0.1455 0.1348; 0.3593 0.1152 0.3851; 0.3955 0.1211 0.6350; 0.3568 0.1107 0.8835; 0.4053 0.3656 0.3935; 0.3377 0.3621 0.6578; 0.4119 0.3540 0.9295; 0.3859 0.6047 0.1366; 0.3533 0.6211 0.3873; 0.3924 0.6185 0.6342; 0.3581 0.6160 0.8831; 0.3376 0.8642 0.1554; 0.4182 0.8566 0.4089; 0.3423 0.8656 0.6548; 0.4204 0.8545 0.9143; 0.6443 0.1350 0.1419; 0.6105 0.1305 0.3955; 0.6435 0.1401 0.6442; 0.6053 0.1397 0.8936; 0.5725 0.3924 0.1585; 0.6562 0.3825 0.4033; 0.5849 0.3949 0.6594; 0.6662 0.3942 0.9077; 0.6383 0.6349 0.1331; 0.6026 0.6300 0.3825; 0.6404 0.6357 0.6322; 0.6129 0.6418 0.8825; 0.5807 0.8972 0.1686; 0.6656 0.8906 0.4133; 0.5914 0.8927 0.6641; 0.6653 0.8986 0.9181; 0.8928 0.1115 0.1378; 0.8578 0.1157 0.3877; 0.8944 0.1182 0.6372; 0.8567 0.1178 0.8853; 0.8351 0.3576 0.1620; 0.9134 0.3597 0.4068; 0.8371 0.3630 0.6574; 0.9205 0.3544 0.9175; 0.8914 0.6087 0.1387; 0.8512 0.6148 0.3897; 0.8942 0.6199 0.6398; 0.8601 0.6110 0.8879; 0.8285 0.8486 0.1672; 0.9192 0.8593 0.4121; 0.8384 0.8623 0.6634; 0.9160 0.8556 0.9153"}}, "notes_on_the_results": {"doubts": ["The free path reaches the same state as the route by the tetragonal structure over a lower top whose rows are also in step, so that band's barrier may be only an upper bound. The rest of the free path needn't be uniform, though."]}, "run_times": ["tighter r²SCAN+rVV10 relaxations of the phases in our DFT code, 5 runs (95 atoms): 51 to 126 s each on 8 vCPUs (AMD EPYC, Intel Xeon).", "one route's r²SCAN+rVV10 relaxations and elastic bands in our DFT code, with starts and steps from PET-MAD, 3 runs (95 atoms): 978 to 2,989 s each on 8 vCPUs (Intel Xeon).", "a search for paths with PET-MAD, and its r²SCAN+rVV10 saddles in our DFT code, 2 runs (95 atoms): 896 to 1,111 s each on 16 vCPUs (AMD EPYC).", "r²SCAN+rVV10 single points in our DFT code, with a search for lower electronic states and Bader charges (95 atoms): 2,469 s on 8 vCPUs (Intel Xeon).", "the phases, bands and saddle relaxed again in r²SCAN, in our DFT code, with steps from PET-MAD (95 atoms): 1,617 s on 8 vCPUs (AMD EPYC).", "tighter r²SCAN relaxations of the phases in our DFT code (95 atoms): 460 s on 8 vCPUs (Intel Xeon).", "r²SCAN single points in our DFT code, with a search for lower electronic states (95 atoms): 1,040 s on 8 vCPUs (Intel Xeon).", "the phases, bands and saddle relaxed again in PBEsol, in our DFT code, with steps from PET-MAD (95 atoms): 1,038 s on 8 vCPUs (AMD EPYC).", "tighter PBEsol relaxations of the phases in our DFT code (95 atoms): 292 s on 8 vCPUs (Intel Xeon).", "PBEsol single points in our DFT code, with a search for lower electronic states (95 atoms): 148 s on 8 vCPUs (Intel Xeon).", "the phases, bands and saddle relaxed again in LDA, in our DFT code, with steps from PET-MAD (95 atoms): 1,251 s on 8 vCPUs (AMD EPYC).", "tighter LDA relaxations of the phases in our DFT code (95 atoms): 402 s on 8 vCPUs (Intel Xeon).", "LDA single points in our DFT code, with a search for lower electronic states (95 atoms): 111 s on 8 vCPUs (AMD EPYC).", "HSE06 single points in our DFT code, with a search for lower electronic states (95 atoms): 3,006 s on 16 vCPUs (Intel Xeon).", "r²SCAN+rVV10 single points in our DFT code, with a search for lower electronic states and Berry phases (95 atoms): 1,642 s on 8 vCPUs (AMD EPYC).", "r²SCAN single points in our DFT code, with a search for lower electronic states and Berry phases (95 atoms): 2,266 s on 8 vCPUs (Intel Xeon).", "PBEsol single points in our DFT code, with a search for lower electronic states and Berry phases (95 atoms): 514 s on 8 vCPUs (Intel Xeon).", "LDA single points in our DFT code, with a search for lower electronic states and Berry phases (95 atoms): 709 s on 8 vCPUs (Intel Xeon)."]}